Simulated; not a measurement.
{"formula": "Pd5AuH4", "space_group": "C2/m", "property": "electric field gradients and quadrupole couplings", "method": {"name": "r²SCAN", "program": "dft", "known_error": "In our tests on 74 crystals, 83 quadrupole couplings of various elements lay typically 10% from the measured ones, and within 25% four times in five, though small ones can be far off."}, "notes": ["Spin–orbit coupling is left out, which can move the gradients at and beside Au. In our tests it moved some heavy elements' by next to nothing, and Bi's in Bi₂Se₃ by over half.", "Our tests had no ²H."], "caution": "Some of these results are doubtful; see the notes after them.", "structure": {"cell": {"a": 12.821, "b": 2.904, "c": 5.978, "beta": 105.33}, "sites": [["Pd", "2a", 0, 0, 0], ["Pd", "4i", 0.3333, 0, 0.1635], ["Pd", "4i", 0.3388, 0, 0.6534], ["Au", "2c", 0, 0, 0.5], ["H", "4i", 0.2484, 0, 0.3484], ["H", "4i", 0.4092, 0, 0.9545]], "relaxed_in": "r²SCAN", "starting_structure": "a calculated one from the Alexandria database"}, "values": {"sites": null}, "ground_state": {"method": "r²SCAN", "program": "dft", "energy_above_hull_meV_per_atom": 8, "magnetic_order": "none"}, "notes_on_the_results": {"notes": ["The gradients are for atoms at rest. Vzz is the tensor's principal value of largest size, in 10²¹ V/m², and η its asymmetry. C_Q is the size of eQVzz/h, for ¹⁹⁷Au, which has spin 3/2 and Q = +547 mb (Stone, IAEA, INDC(NDS)-0833, 2021). A site's number counts its element's sites in the structure's order. None is given as a value, since a gradient at Au didn't settle.", "The gradient at Au didn't settle, since its Vzz of about +0.29 changes by 0.22 on a coarser mesh of k-points.", "Vzz at other sites: Pd1 −2.41, Pd2 −0.32, Pd3 +0.15, H1 +0.34, H2 +0.23. Vzz at Pd2 and Pd3 is unsure, since it changes much with the k-points.", "At another element's site that isn't called unsure, a coarser mesh of k-points may change the gradient by up to a quarter, or by 0.04 × 10²¹ V/m² where it is small."]}, "run_times": {"this_property": ["r²SCAN single point with electric field gradients, 2 runs (10 atoms, 800 eV cutoff): 48 s (1,728 k-points) and 96 s (4,200 k-points) on 16 vCPUs (Intel Xeon)."]}}